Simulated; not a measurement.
{"property": "XPS core-level shifts at a defect", "host": "α-Al₂O₃", "formula": "Al2O3", "space_group": "R-3c", "defect": "Ge on a site of Al next to an interstitial H", "symbol": "Ge_Al–H_i(-2)", "charge": -2, "series": ["Core-level shifts of Ge in α-Al₂O₃", "Core-level shifts of the host's atoms around a guest on a site of Al next to an interstitial H in α-Al₂O₃"], "method": "Every value is calculated by DFT, and not measured, in the plane-wave PAW program VASP 6.6.1. The cell has 190 sites, on a lattice from r²SCAN in our DFT code, with one mean-value k-point, a cutoff of 410 eV, a finer grid for the density than usual and the PAW files Al_GW, Ge_d_GW, H and O. The start is the lowest state of this charge in an earlier search of many sites, shapes and spins, in r²SCAN and HSE06. Its relaxation is in the meta-GGA r²SCAN, as a closed shell. That state's bonds, charges and core levels are used to choose at most three atoms, within 5.5 Å of the defect. On that structure, r²SCAN, the screened hybrid HSE06 and the GGA PBEsol give each one's binding energy as the difference of two total energies (ΔSCF), without and with a whole core hole. Its electron leaves the cell, the valence electrons relax, and the atoms and the other core electrons are held. The hole has no spin, and there is no spin–orbit coupling. Such an energy holds a constant of the PAW file, so only its shift is given, from a reference in the same supercell. Our own code aligns each cell with the perfect one by its far atoms' core levels, and takes out the potential of a charged defect's images, as Kumagai and Oba's point charges (Phys. Rev. B 89, 195205) in the crystal's calculated static permittivity. Bader charges are from critic2, with the smooth valence density summed in the whole density's basins, so they can differ from all-electron ones. The warm-ups start from neutral atoms' density, which in a charged cell draws a harmless warning from VASP's mixer (BRMIX).", "definitions": "A positive shift is to a higher binding energy. It's that between two peaks of one sample, with one Fermi level, in the limit of few defects. A defect that moves the Fermi level also moves all the peaks together, which isn't counted. A charged defect's own potential is counted, with no screening by free carriers or by a nearby defect of the other sign. The initial-state part is from the Kohn–Sham core level in the ground state, and the screening part is the rest, which is negative where the electrons screen the hole better than at the reference. The final state is the one that an SCF with a closed shell reached, and there are no satellites, widths or intensities. Few atoms lie beside a dilute defect, so a shift doesn't show that its peak could be seen. A small v is a vacancy.", "lab_check": "This method missed its lab check, whose mark was a mean miss of 25%. On 36 shifts of a host's atom with one or two known bonds changed, r²SCAN's mean miss was 0.63 eV, or 56% of the measured shifts' mean size (59% in HSE06 and 52% in PBEsol). Of the 34 that were measured at 0.3 eV or more, it gave 33 the right sign and 1 almost no shift, but it gave the smaller shift of Si–H in silicon the wrong sign. All are lines of O, C, Si, Ge or As, so no metal's line was checked, and none was measured at a lone defect in a bulk crystal. They are of the same bond at a surface, at an interface or in a film, where its strain, screening and charge differ. Our shift was too large in 13 of the 14 where our defect was charged (mostly O–H), and too small in 15 of the 22 where it was neutral. On 6 shifts between two forms of a guest, mostly in heavily doped or implanted samples, r²SCAN's mean miss was 2.55 eV (89%), with every sign right. Most of that miss is from two shifts in SiO₂ between forms of opposite charge, which it made about 2.5 times too large.", "known_error": "In our tests in r²SCAN, a cell about twice as large moved 35 shifts at 16 charged defects by a mean 0.02 eV (1.5% of their mean size) and at most 0.08, and 12 shifts at 6 neutral ones by a mean 0.04 eV (6%) and at most 0.15, at a deep defect in silicon. A cutoff of 600 eV with harder PAW files for the light elements moved 20 shifts by a mean 0.01 eV (0.7%). Like atoms' core levels in the perfect cells differ by up to 0.04 eV, and mostly by under 0.01, so a shift of under 0.1 eV means little. Searching 61 defects again, with three times the random moves, found a lower state at 7 of their 183 stable charges (4%).", "notes": ["H has no core level.", "In our tests on a few gas molecules, the frozen core of this PAW file for Al put two Al 2p shifts a mean 0.15 eV (12%) off all-electron ΔSCF's in PySCF."], "lines": [{"line": "Ge 2p", "atom": "Ge2", "which": "the defect's own Ge", "neighbours_in_r²SCAN": "1 H at 1.54 Å and 6 O at 2.04 to 2.56 Å", "Bader_charge_in_r²SCAN_e": 1.21, "against": "the line of Ge_Al(+1) in the same crystal", "shift_eV": {"r²SCAN": -4.74, "HSE06": -4.75, "PBEsol": -4.5}, "agreement_between_methods": "The three methods agree on the sign. They span 0.25 eV, or 5% of their mean size.", "parts_in_r²SCAN_eV": {"initial_state": -4.41, "screening": -0.33}, "alignment_and_images_included_in_r²SCAN_eV": -0.98, "reference_sites_in_r²SCAN": [{"neighbours": "6 O at 1.85 to 1.96 Å", "Bader_charge_e": 2.52}]}, {"line": "O 1s", "atom": "O6", "which": "the O whose bonds the defect changes most, or one of several such, which is on or near a site of its own, 2.0 Å from the nearest part of the defect", "neighbours_in_r²SCAN": "3 Al at 1.80 to 1.91 Å and 1 Ge at 2.04 Å", "Bader_charge_in_r²SCAN_e": -1.61, "against": "the line of O in the perfect crystal", "shift_eV": {"r²SCAN": -1.62, "HSE06": -1.6, "PBEsol": -1.55}, "agreement_between_methods": "The three methods agree on the sign. They span 0.07 eV, or 4% of their mean size.", "parts_in_r²SCAN_eV": {"initial_state": -1.25, "screening": -0.37}, "alignment_and_images_included_in_r²SCAN_eV": -0.63, "reference_sites_in_r²SCAN": [{"neighbours": "4 Al at 1.86 to 1.97 Å", "Bader_charge_e": -1.68}]}, {"line": "Al 2p", "atom": "Al3", "which": "the Al whose bonds the defect changes most, or one of several such, which is on or near a site of its own, 1.7 Å from the nearest part of the defect", "neighbours_in_r²SCAN": "1 H at 1.72 Å and 6 O at 1.90 to 2.05 Å", "Bader_charge_in_r²SCAN_e": 2.52, "against": "the line of Al in the perfect crystal", "shift_eV": {"r²SCAN": -0.66, "HSE06": -0.6, "PBEsol": -0.7}, "agreement_between_methods": "The three methods agree on the sign. They span 0.10 eV, or 15% of their mean size.", "parts_in_r²SCAN_eV": {"initial_state": -0.39, "screening": -0.27}, "alignment_and_images_included_in_r²SCAN_eV": -0.62, "reference_sites_in_r²SCAN": [{"neighbours": "6 O at 1.86 to 1.97 Å", "Bader_charge_e": 2.52}]}], "structure_in_r²SCAN": {"shape": "One H lies between the sites, with 1 Ge at 1.54 Å, 1 Al at 1.72 Å and 3 O at 2.07 to 2.08 Å. One Ge lies 0.46 Å from a 6-fold site of Al, with 1 H at 1.54 Å and 6 O at 2.04 to 2.56 Å. Those two atoms are 1.54 Å apart.", "largest_force_eV_per_Å": 0.03, "triplet_above_the_closed_shell_at_this_structure_and_k_point_eV": 3.44, "nearest_and_most_shifted_atoms": {"columns": "atom, x, y and z (Å from the defect's middle), Bader charge (e), and initial-state shift (eV; Al 2p, Ge 2p and O 1s) from its own site in the perfect crystal, or for one of the defect's own atoms from its reference", "rows": ["H1 0.001 0.001 0.769 -0.57 –", "Ge2 -0.001 -0.001 -0.769 +1.21 -4.41", "Al3 0.000 0.000 2.489 +2.52 -0.39", "O4 1.101 -1.664 -0.331 -1.61 -1.24", "O5 0.890 1.785 -0.331 -1.61 -1.24", "O6 -1.993 -0.124 -0.329 -1.61 -1.25", "O7 1.778 0.103 1.835 -1.68 -0.79", "O8 -0.979 1.487 1.835 -1.68 -0.79", "O9 -0.799 -1.592 1.834 -1.68 -0.79", "O10 1.611 -0.065 -2.751 -1.65 -1.73", "O11 -0.862 -1.364 -2.752 -1.65 -1.73", "O12 -0.750 1.427 -2.753 -1.65 -1.73", "Al13 0.029 2.810 0.944 +2.52 -0.74", "Al14 2.420 -1.431 0.945 +2.52 -0.74", "Al15 -2.450 -1.381 0.945 +2.52 -0.74", "Al16 2.443 1.401 0.494 +2.52 -0.71", "Al17 0.000 -0.001 -3.725 +2.53 -1.10", "O18 -3.928 -1.442 -0.391 -1.68 -0.93"]}, "references": {"Ge_Al(+1)": "One Ge lies on a 6-fold site of Al, with 6 O at 1.85 to 1.96 Å."}, "primitive_cell_Å": ["-4.7596 0.0000 0.0000", "2.3798 -4.1219 0.0000", "-2.3798 1.3740 4.3321"], "supercell_matrix": [[-2, -3, -1], [0, 2, -1], [3, 0, -1]], "nearest_image_Å": 12.7}, "run_times": ["r²SCAN relaxation in VASP, with core levels and a triplet's single point, 2 runs (190 to 191 atoms): 855 to 1,007 s each on 16 vCPUs (AMD EPYC, Intel Xeon).", "r²SCAN relaxation of the perfect cell in VASP, with core levels (190 atoms): 185 s on 16 vCPUs (Intel Xeon).", "r²SCAN single point in VASP, and its Bader charges in critic2, 3 runs (190 to 191 atoms): 328 to 443 s each on 16 vCPUs (AMD EPYC, Intel Xeon).", "r²SCAN single points without a core hole and with each, in VASP, from a semilocal warm-up, 4 runs (190 to 191 atoms): 386 to 944 s each on 16 vCPUs (AMD EPYC).", "HSE06 single point without a core hole, in VASP, from a semilocal warm-up, 3 runs (190 to 191 atoms): 898 to 1,282 s each on 16 vCPUs (AMD EPYC).", "HSE06 single point with a core hole, in VASP, from a semilocal warm-up, 6 runs (190 to 191 atoms): 964 to 1,581 s each on 16 vCPUs (AMD EPYC, Intel Xeon).", "PBEsol single points without a core hole and with each, in VASP, from a semilocal warm-up, 4 runs (190 to 191 atoms): 163 to 454 s each on 16 vCPUs (AMD EPYC).", "PBEsol single point without a core hole, in VASP, from a semilocal warm-up (190 atoms): 137 s on 16 vCPUs (AMD EPYC)."]}